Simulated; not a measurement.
{"formula": "Mg3Ti4(PO4)6", "space_group": "P-1", "property": "effective masses", "method": {"name": "r²SCAN+U without spin–orbit coupling or phonons, as the bare bands' conductivity masses, averaged over each edge's carriers at 300 K", "program": "The DFT code and BoltzTraP2 26.3.1"}, "notes": ["A carrier's mass is the harmonic mean over directions.", "The distance to the next band is the least at one k-point, among the states within 0.1 eV of the edge.", "A density-of-states mass is that of one band with both spins which would hold as many carriers.", "The moments are held in their order, which a real crystal may have lost at 300 K. Another order, even of nearly the same energy, can halve or double a heavy mass.", "Values are capped at 50 mₑ. A heavier mass is only rough, and the interpolation's noise can make it far too light.", "These masses can depend strongly on the U, and with the same U two codes differed by a quarter in one of our tests. Real carriers in such a crystal may hop as small polarons, which are left out.", "Coordinates of k are in the reciprocal axes of the conventional cell.", "The remaining notes are on the crystal's structure and ground state.", "r²SCAN+U can choose the wrong magnetic order, or give one to a crystal that really has none.", "A U can give moments to a compound with one d electron that really has none, as it does the metal SrVO₃, and VO₂, whose ions really pair."], "caution": "Some of these results are doubtful; see the notes after them.", "values": {"electron_mass_mₑ": 19, "electron_masses_by_direction_mₑ": {"at 2° from a": 6.8, "at 18° from [101]": "over 50", "at 2° from the normal to the ac plane": "over 50"}, "electron_density_of_states_mass_mₑ": 8.2, "effective_density_of_conduction_states_at_300_K_per_cm3": 5.9e+20, "conduction_bottom_at": "zone-boundary point k = (0.5, 0, 0)", "distance_to_the_next_conduction_band_of_its_spin_eV": 0.15, "distance_to_the_conduction_bottom_of_the_other_spin_eV": 0.58, "hole_mass_mₑ": 46, "hole_masses_by_direction_mₑ": {"at 2° from a": 18, "at 14° from the normal to the ab plane": "over 50", "at 6° from the normal to the ac plane": "over 50"}, "hole_density_of_states_mass_mₑ": 14, "effective_density_of_valence_states_at_300_K_per_cm3": 1.3e+21, "valence_top_at": "zone-boundary point k = (−0.5, 0.5, 0.5)", "distance_to_the_next_valence_band_of_its_spin_eV": 0.0, "distance_to_the_valence_top_of_the_other_spin_eV": 2.44}, "structure": {"cell": {"a": 6.426, "b": 7.995, "c": 9.346, "alpha": 104.78, "beta": 109.56, "gamma": 100.52}, "sites": [["Mg", "1a", 0, 0, 0], ["Mg", "2i", 0.2789, 0.8105, 0.2846], ["Ti", "2i", 0.0559, 0.723, 0.5258], ["Ti", "2i", 0.3984, 0.4609, 0.1261], ["P", "2i", 0.0807, 0.5854, 0.8328], ["P", "2i", 0.2325, 0.1453, 0.7746], ["P", "2i", 0.3887, 0.2211, 0.3692], ["O", "2i", 0.0199, 0.1873, 0.667], ["O", "2i", 0.0567, 0.5392, 0.6541], ["O", "2i", 0.0941, 0.7766, 0.9128], ["O", "2i", 0.1289, 0.5455, 0.1666], ["O", "2i", 0.2111, 0.9464, 0.7057], ["O", "2i", 0.2365, 0.1915, 0.9463], ["O", "2i", 0.2445, 0.2769, 0.4603], ["O", "2i", 0.2622, 0.0357, 0.2336], ["O", "2i", 0.3021, 0.5359, 0.9199], ["O", "2i", 0.3836, 0.7858, 0.507], ["O", "2i", 0.454, 0.359, 0.2909], ["O", "2i", 0.4562, 0.2572, 0.7735]], "relaxed_in": "r²SCAN+U (U = 1.4 eV on Ti)", "starting_structure": "a calculated one from the Materials Project"}, "ground_state": {"method": "r²SCAN+U", "program": "dft", "energy_above_hull_meV_per_atom": 3, "magnetic_order": "ferromagnetic", "kind_of_order_is_decided_in_this_method": false}, "notes_on_the_results": {"notes": ["Electrons, whose edge lies at the zone-boundary point k = (0.5, 0, 0): 6.82 mₑ at 2° from a, 81 at 18° from [101] and 450 at 2° from the normal to the ac plane, with a harmonic mean of 18.6. Their density-of-states mass, that of one band with both spins which would hold as many carriers as all their valleys do, is 8.16 mₑ. At the edge's own wavevector, the next band of its spin lies 0.29 eV higher. Among the states within 0.1 eV of the edge, that vertical distance falls to about 0.15 eV. The other spin's edge lies about 0.58 eV higher.", "Holes, whose edge lies at the zone-boundary point k = (−0.5, 0.5, 0.5): 18.2 mₑ at 2° from a, 130 at 14° from the normal to the ab plane and 470 at 6° from the normal to the ac plane, with a harmonic mean of 46.2. Their density-of-states mass, that of one band with both spins which would hold as many carriers as all their valleys do, is 13.6 mₑ. At the edge's own wavevector, the next band of its spin lies 0.03 eV lower. Among the states within 0.1 eV of the edge, that vertical distance falls to zero. The other spin's edge lies about 2.44 eV lower.", "The remaining notes are on the crystal's structure and ground state.", "The magnetic order is undecided, since the lowest states are too close to rank with confidence."], "on_the_method": {"known_error": "We have no test on magnets or on bands as narrow as its electrons' and holes', whose masses depend strongly on the functional and the U, and whose real carriers often hop as small polarons."}}, "run_times": {"this_property": ["r²SCAN+U single point with band energies, 5 runs (37 atoms, 96 k-points, spin-polarised): from 30 s (bands at 2 k-points) to 2.1 min (bands at 320 k-points) on 16 vCPUs (AMD EPYC), summing to 6.8 min.", "BoltzTraP2, band interpolation and Boltzmann transport (37 atoms, 11 bands, 139 irreducible k-points): 5 s on 4 vCPUs (AMD EPYC).", "Together these used 1.8 vCPU-hours."]}}